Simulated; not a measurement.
{"formula": "InPS4", "space_group": "I-4", "property": "point defect", "of": {"defect": "Eu on In's site"}, "method": {"name": "r²SCAN supercell at one k-point, searched from several starting structures in PBEsol, corrected for its size, and set against HSE06's band edges", "program": "VASP 6.6.1, with our DFT code for the band edges and the permittivity, and pydefect 0.10.1 for the correction", "known_error": "Levels of a 4f shell weren't checked against measurement, but in r²SCAN Eu's lay 1.1 and 2.9 eV nearer the valence band, in two crystals, than an empirical model of spectra puts them; formation energies were 0.5 eV off for Schottky and Frenkel pairs, nearly all in halides, and a like calculation of neutral oxygen vacancies was 0.8 eV off."}, "notes": ["Charges from +8 to −4 were calculated, in a supercell of 48 atoms whose images lie 11.5 Å apart. There, at one mean-value k-point, away from Γ, VASP relaxed 50 defect structures with PBEsol, and then, with r²SCAN, the best at each charge that the defect held. A relaxation stops, often at its first step in the second functional, once it is predicted to gain under 4 meV more in the first or 8 meV in the second, and that gain is counted. One that runs out of steps may have up to 50 meV left. The size correction (after Kumagai and Oba) uses a static permittivity of 7.6 to 10.1 by axis.", "Each charge's spin was set by Hund's rule. An electron that might trap itself beside it wasn't sought. Only the nearest neighbours are listed, so longer bonds may be left out.", "The remaining notes are on the crystal's structure and ground state.", "The gap in r²SCAN is typically 20 to 30% too narrow, by our tests."], "caution": "Some of these results are doubtful; see the notes after them.", "structure": {"cell": {"a": 5.757, "c": 9.043}, "sites": [["In", "2a", 0, 0, 0], ["P", "2c", 0, 0.5, 0.25], ["S", "8g", 0.1953, 0.2688, 0.3693]], "relaxed_in": "r²SCAN", "starting_structure": "a measured one from the Crystallography Open Database"}, "values": {"stable_charges": null, "transition_levels": null, "formation_energy_with_fermi_level_at_valence_band_top_eV": null, "formation_energy_with_fermi_level_in_mid_gap_eV": null}, "ground_state": {"method": "r²SCAN", "program": "our DFT code", "energy_above_hull_meV_per_atom": 0, "magnetic_order": "none"}, "notes_on_the_results": {"notes": ["The band edges are HSE06's, by our DFT code, 3.5 eV apart. Aligned by the mean electrostatic potential, HSE06's valence-band top lies 0.42 eV below r²SCAN's, and its conduction-band bottom 0.18 eV above r²SCAN's, whose gap is 2.89 eV with the supercell's settings. Unless it is said below, a deep level stays put while those edges move, so its depth changes by that edge's shift.", "The defect's levels aren't settled, since at a charge of +5 and −4 the whole cell rearranged. Started from the same rearrangement, the perfect supercell gains nothing that matters in PBEsol, so the rearrangement is the defect's own, and reaches too far for this cell.", "The study goes on without counting those runs of the defect, so none of the numbers below is settled. That leaves no calculated state at a charge of +5 and −4, though one there may be stable. It may lie far lower, so any formation energy below may be far too high, and any charge beyond those that were calculated is a guess. As the Fermi level rises through the gap, the defect's charge goes from +1 to 0, then −1, then −2, then −3. (+1/0) lies 0.22 eV above the valence-band top and 3.28 eV below the conduction-band bottom. (0/−1) lies 1.61 eV above the valence-band top and 1.89 eV below the conduction-band bottom. (−1/−2) lies 3.31 eV above the valence-band top and 0.19 eV below the conduction-band bottom. (−2/−3) lies 3.44 eV above the valence-band top and 0.06 eV below the conduction-band bottom.", "At a charge of 0, with six unpaired electrons and 94% of the atoms' spin on one Eu, it has 6 S at 2.74 to 3.21 Å, where In had 4 S at 2.50 Å, and lies 0.7 Å off the site. At a charge of −1, with seven unpaired electrons and 98% of the atoms' spin on one Eu, it has 6 S at 2.81 to 3.30 Å, where In had 4 S at 2.50 Å, and lies 0.5 Å off the site. At a charge of +1, with five unpaired electrons and 85% of the atoms' spin on one Eu, it has 6 S at 2.74 to 3.17 Å, where In had 4 S at 2.50 Å, and lies 0.8 Å off the site. At a charge of −2, with eight unpaired electrons and 90% of the atoms' spin on one Eu, it has 6 S at 2.79 to 3.28 Å and 1 P at 3.36 Å, where In had 4 S at 2.50 Å, and lies 0.5 Å off the site. At a charge of −3, with seven unpaired electrons and 98% of the atoms' spin on one Eu, it has 6 S at 2.82 to 3.39 Å and 1 P at 3.35 Å, where In had 4 S at 2.50 Å, and lies 0.4 Å off the site, and 3 S atoms have moved 0.6 to 0.7 Å off their sites.", "Formation energy, not settled: 1.23 eV with the Fermi level in mid-gap (1.15 eV at the valence-band top and −0.77 eV at the conduction-band bottom), under the conditions of growth that favour the defect most, with chemical potentials, counted from the elements at 0 K, of −5.41 eV for Eu and −1.92 eV for In, in equilibrium with elemental S and solid EuPS₃ from the Materials Project. Where the energy is below zero, the defect would form until it had moved the Fermi level.", "At a charge of 0 the defect can capture an electron from the conduction-band bottom, which frees 1.89 eV. Its luminescence isn't settled, since its levels aren't, so these numbers are only for information. The atoms then move, by 16.5 amu^½ Å in mass-weighted distance, and give 0.24 eV to phonons, so the emission peaks at 1.65 eV. Of that relaxation, 0.13 eV is the correction for the cell's size, mostly for the ions' polarisation beyond it. The motion and its forces are only those within the cell. By the forces that set off that motion, the phonons' mean energy is 42 meV, and so the Huang–Rhys factor is 5.8. That makes the band 0.24 eV wide at half its height in the cold, and 0.29 eV at 300 K. The two states' parabolas cross 2.8 eV up, which is the classical barrier to capture without light. Any error in HSE06's gap passes into these energies.", "At a charge of +8, +7, +6, +5 and −4 at least one starting structure didn't settle, or rearranged the whole cell, and is left out. Where Eu has a partly filled d or f shell, its levels are less sure, since r²SCAN misplaces such a shell. Spin–orbit coupling is left out, though it is strong in the f shell of Eu. That near the conduction-band bottom, and at so high a charge, (−1/−2) and (−2/−3) may not lie in the gap at all, given the error of the correction for the cell's size. (+1/0) lies inside r²SCAN's own valence band, and is in the gap only if it really stays put while that edge moves to HSE06's.", "These further numbers aren't settled. A state at a charge of −4 isn't counted, since the whole cell rearranged. If it is counted, then by r²SCAN's own states, at +6, +5, +4, +3, +2, +1, 0, −1, −2, −3 and −4, (−2/−4) lies 0.17 eV below the conduction-band bottom.", "The remaining notes are on the crystal's structure and ground state.", "Learned potentials relaxed some other structures of this formula and put them higher, and DFT didn't calculate them, so one may still be lower."]}, "run_times": {"this_property": ["Our DFT code, r²SCAN single point (6 atoms, 4×4×4 k-mesh): 6 s on 4 vCPUs (AMD EPYC).", "Our DFT code, HSE06 single point with band energies (6 atoms, 4×4×4 k-mesh, bands at 1 k-point): 15 s on 16 vCPUs (AMD EPYC).", "Our DFT code, r²SCAN single point with band energies (6 atoms, 5×5×5 k-mesh, bands at 4 k-points): 7 s on 4 vCPUs (AMD EPYC).", "Our DFT code, r²SCAN DFPT Γ-point phonons, permittivity and Born charges with their ground state (6 atoms, 5×5×5 k-mesh, further k-points of its own for the field's response): 17 s on 16 vCPUs (AMD EPYC).", "pydefect, finite-size charge corrections, 61 runs: 1 to 4 s each on 4 vCPUs (AMD EPYC), summing to 2.2 min.", "Its runs, timed or not, include those on the perfect crystal, and any on an element, but not those behind its hull of competing phases."]}}